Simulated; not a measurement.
{"formula": "Cu4Al", "space_group": "P2_13", "property": "phonon-limited electrical resistivity", "method": {"name": "Harmonic phonons and their coupling to the electrons by linear response in r²SCAN, without spin–orbit coupling, and then the Boltzmann equation, whose result our own script scales to the converged plasma energy", "program": "dft", "known_error": "In our tests it gave 0.35 to 1.6 times the measured resistivities of 37 compounds, and typically 0.85 times."}, "notes": ["The mesh of phonons stands for a supercell 12 Å wide. The electrons' smearing of 0.4 eV, with which the phonons were calculated, can hide a weak charge-density wave. For the sums over the Fermi surface, the phonons and their coupling were interpolated onto a much denser mesh.", "The wire is a square one along an edge of the cubic cell, whose walls scatter every electron diffusely. Wires in other directions may differ: in our two tests on cubic metals, they gave up to 7% more in NiAl, and about twice as much in ReO₃.", "The mean free path isn't scaled to the converged plasma energy, and its convergence with the mesh for the Fermi surface wasn't checked. With an eighth of the points on the mesh for the Fermi surface, the resistivity comes out within 1%, and the wire's differs by under 1%. The full mesh's density of states is within 3% of the converged one. The phonons' own mesh wasn't refined.", "In our tests on 20 superconductors, λ in r²SCAN was typically 1.5 times the value inferred from experiment.", "The remaining notes are on the crystal's structure and ground state.", "A real form can lie above another if it is made at high pressure or temperature. DFT can also misrank two forms, as r²SCAN puts rutile above anatase, and hcp Co above bcc."], "caution": "Some of these results are doubtful; see the notes after them.", "values": {"resistivity_300K_microohm_cm": 17, "resistivity_rise_300K_percent_per_K": 0.36, "resistivity_77K_microohm_cm": 2.8, "resistivity_of_8nm_wire_along_best_of_three_axes_300K_microohm_cm": 37, "current_weighted_mean_free_path_300K_nm": 12, "drude_lifetime_300K_fs": 18, "electronic_thermal_conductivity_by_wiedemann_franz_300K_W_per_m_K": 43, "plasma_energy_eV": 3.9, "root_mean_square_fermi_speed_1e6_m_per_s": 0.54, "states_of_both_spins_at_fermi_level_per_eV_per_atom": 0.25, "electron_phonon_coupling_lambda": 0.22, "transport_electron_phonon_coupling": 0.23, "phonon_energy_below_which_half_of_the_transport_coupling_lies_meV": 15, "phonon_energy_below_which_half_of_the_resistivity_at_77K_lies_meV": 13}, "structure": {"cell": {"a": 6.246}, "sites": [["Cu", "4a", 0.0587, 0.0587, 0.0587], ["Cu", "12b", 0.0493, 0.8748, 0.7023], ["Al", "4a", 0.6898, 0.6898, 0.6898]], "relaxed_in": "r²SCAN", "starting_structure": "a calculated one from the Materials Project"}, "ground_state": {"method": "r²SCAN", "program": "dft", "energy_above_hull_meV_per_atom": 39, "magnetic_order": "none"}, "notes_on_the_results": {"notes": ["The density of states is averaged over much less than 0.1 eV, and a mean over that range differs from it.", "In μΩ cm, the resistivity is 1207 times the transport coupling, λ_tr, over the square of the plasma energy in eV, times 0.95 for how fully 300 K excites the phonons, and times 1.03 for the rest: the current favours the states that scatter least, and the bands change within kT of the Fermi level. The rise with temperature and the value at 77 K are by Ziman's formula, which at 77 K lay 10 to 80% above the full Boltzmann equation in our tests.", "The remaining notes are on the crystal's structure and ground state.", "Another structure of this formula, one built by analogy with a form of CuAu₃Al, in space group P2_1/m, lies 38 meV per atom below the crystal."]}, "run_times": {"this_property": ["r²SCAN single point, 2 runs (20 atoms): 12 s (54 k-points) and 32 s (432 k-points) on 4 vCPUs (AMD EPYC).", "r²SCAN relaxation (20 atoms, 250 k-points, 4 steps): 15 s on 16 vCPUs (AMD EPYC).", "r²SCAN DFPT electron–phonon coupling with its ground state, Boltzmann resistivity and Eliashberg equations (20 atoms, 6×6×6 k-mesh, 2×2×2 q-mesh, 14×14×14 fine k- and q-mesh): 20 min on 60 vCPUs (AMD EPYC).", "Together these used 20 vCPU-hours."]}}